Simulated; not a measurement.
{"material": "HfO2 with Zr on 50% of the cation sites, with the dopants filling adjacent cation planes in turn, normal to the polar phase's b axis, stress-free", "series": ["HfO2 with n Zr on cation sites, in a cell of 32 formula units, with the dopants filling adjacent cation planes in turn, normal to the polar phase's b axis, stress-free: the number n changes", "HfO2 with 16 Zr on cation sites, in a cell of 32 formula units, stress-free: the dopants' arrangement changes"], "method": "Plane-wave PAW DFT in our DFT code, with static nuclei, in a neutral periodic cell of 32 formula units, Hf16Zr16O64. Structures were searched with the learned potential PET-MAD, which also proposed the steps, and relaxed on r²SCAN+rVV10's forces at the k-point (¼, ¼, ¼). Values in r²SCAN, PBEsol and LDA are each relaxed again in that functional, on its own lattice, and HSE06's are single points on the r²SCAN+rVV10 structures. Energies, gaps and charges are taken on four k-points that include Γ, after a search for lower electronic states, which also tries spin in the main method, and in the others if the gap is narrow. A gap is between the last filled and the first empty level there, a defect's included. The smooth cutoff is centred at 570 eV, or 510 eV in HSE06. The cell's edges are free and its angles held. The polar phase's long axis is a, its polar and spacer layers alternate along b, and its polar axis is c. Space groups are those of the pure oxides. The starting state was tested for a plateau by relaxing its atoms further, towards 0.001 eV/Å, and then its cell if they moved, and any fall of over 0.5 meV per formula unit was kept. The reversed states and any minimum on a route weren't tested so. Coordinations are Hoppe's effective ones, with their weighted bond lengths. The dopants' and vacancies' sites aren't searched again in the reversed state, so it can differ in energy. Uniform reversal is a climbing elastic band on which the rows of anions along c are held in step, as is the ions' net shift along a and b. The atoms are otherwise free. A barrier is its top over the starting state. That top wasn't tested for a second unstable direction, so a lower way may lie beside it. The polarisation is half the charge that a reversal moves along c, by Berry phases. Those phases, and the images' and the reversed state's energies, are at (¼, ¼, ¼). The steepest slope is the field along c at which the band's own path would run downhill throughout. Nothing is relaxed in a field, so it only estimates the intrinsic coercive field. Real films switch by nuclei and moving walls, at lower fields. The free path holds no atoms, and its barrier depends on the cell's size. It was searched with PET-MAD, on which its way between the saddles rests. The other methods have only the saddle that is highest in the main one.", "known_errors": ["The checks against measurements give mean differences, for r²SCAN+rVV10 unless another method is named. Our marks were set beforehand. A value's is in brackets, and changes between compositions or stresses have to be within 50% of their size, with 80% going the right way.", "The polarisation by the tetragonal route, against spontaneous ones inferred from Y-doped HfO2 films: 12% off on 3 values (mark 20%). This met our marks.", "That polarisation, against √3 times the remanent one of (111) HfO2 films with Ce, Y or Zr: 2.1 times as large on 5 values (mark 20%); the changes are 46% off; 2 of 2 go the right way. This missed our marks. A remanent value counts only the part of a film that is polar and switches.", "The steepest slope of a uniform reversal's energy against its polarisation, on the route where it's least, against the coercive fields along c of (111) HfO2 films with Ce, Y or Zr: 7.7 times as large on 5 values (mark 50%). This missed our marks. Films switch by nuclei and moving walls.", "Barriers have no measured values. Other dopants weren't checked, nor the effects of vacancies or strain.", "VASP's r²SCAN+rVV10 differs by 4% on 22 barriers (of 74 meV per formula unit on average).", "In undoped crystals, on 24 barriers (of 106 meV per formula unit on average), the differences from the RPA are 5% for r²SCAN+rVV10, 7% for r²SCAN, 5% for PBEsol, 9% for LDA and 12% for HSE06.", "The free path is searched twice, the second time harder, and the lower sound one is kept. ", "Our DFT code warns that the Berry phases' mesh is coarse, but 2×2×4 k-points changed 15 polarisations by 0.3% at most.", "Another quasi-random arrangement of the dopants changed 48 uniform barriers by 11% on average, and 37 meV per formula unit at most."], "starting_state": {"r²SCAN+rVV10": {"a_b_c_A": [5.25, 5.04, 5.063], "volume_per_cation_site_A3": 33.49, "by_element": {"Zr": {"coordination": 6.8, "bond_A": 2.146, "bader_charge_e": 2.69}, "Hf": {"coordination": 6.8, "bond_A": 2.132, "bader_charge_e": 2.73}, "O": {"coordination": 3.4, "bond_A": 2.138, "bader_charge_e": -1.36}}, "mean_anion_shifts_from_fluorite_A": {"tetragonal_along_a": 0.354, "polar_along_c": 0.287, "antipolar_along_c": 0.283}}, "gap_eV": {"r²SCAN+rVV10": 4.66, "HSE06": 5.8}}, "uniform_reversal": {"by the tetragonal structure": {"motion": "The threefold oxygens go back through their fluorite sites, and the same layers end polar.", "barrier_meV_per_formula_unit": {"r²SCAN+rVV10": 62.7, "r²SCAN": 61.6, "PBEsol": 59.6, "LDA": 57.3, "HSE06": 59.5}, "polarisation_uC_per_cm2": {"r²SCAN+rVV10": 53.6, "r²SCAN": 51.8, "PBEsol": 54.3, "LDA": 56.5}, "steepest_slope_as_a_field_there_and_back_MV_per_cm": {"r²SCAN+rVV10": [15.1, 15.1], "r²SCAN": [14.4, 14.4], "PBEsol": [14.4, 14.4], "LDA": [14.9, 14.9]}, "reversed_state's_energy_meV_per_formula_unit": {"r²SCAN+rVV10": 0.0, "r²SCAN": 0.0, "PBEsol": 0.0, "LDA": 0.0}, "r²SCAN+rVV10": {"tetragonal_minimum": "yes", "anions'_mean_travel_against_the_cations_A": 0.573, "effective_charge_of_an_anion_over_that_travel_e": -1.96, "images": {"charge_switched_uC_per_cm2": [0.0, 7.2, 14.1, 21.5, 32.2, 39.7, 53.8, 67.8, 75.0, 85.8, 93.2, 100.1, 107.3], "energy_meV_per_formula_unit": [0.0, 8.4, 28.2, 49.9, 62.7, 59.9, 54.4, 59.9, 62.7, 49.9, 28.3, 8.5, 0.0], "largest_force_left_eV_per_A": 0.04}}, "top": {"r²SCAN+rVV10": {"a_b_c_A": [5.217, 5.069, 5.074], "volume_per_cation_site_A3": 33.55, "by_element": {"Zr": {"coordination": 6.4, "bond_A": 2.14, "bader_charge_e": 2.7}, "Hf": {"coordination": 6.3, "bond_A": 2.124, "bader_charge_e": 2.74}, "O": {"coordination": 3.2, "bond_A": 2.132, "bader_charge_e": -1.36}}, "mean_anion_shifts_from_fluorite_A": {"tetragonal_along_a": 0.295, "polar_along_c": 0.106, "antipolar_along_c": 0.07}}, "gap_eV": {"r²SCAN+rVV10": 4.88, "HSE06": 6.03}}}, "with the layers changing roles": {"motion": "The spacer layers turn polar as the polar ones turn into spacers. Halfway is the Pbcn structure, or the tetragonal one where the antipolar shift vanishes.", "barrier_meV_per_formula_unit": {"r²SCAN+rVV10": 98.9, "r²SCAN": 70.7, "PBEsol": 97.8, "LDA": 145.2, "HSE06": 54.7}, "HSE06_along_the_band": {"about": "The r²SCAN+rVV10 top is image 8, where the start is 0. HSE06 was run on each inner image whose r²SCAN+rVV10 energy over the start is positive and exceeds 80% of HSE06's at that top, and its highest counts as its top. Its own path wasn't relaxed.", "energy_by_image_meV_per_formula_unit": {"2": 35.7, "3": 54.7, "4": 50.4, "5": 32.4, "6": 18.1, "7": 32.1, "8": 50.3, "9": 54.5, "10": 35.8}}, "another_way": "In r²SCAN+rVV10 this band keeps an antipolar shift halfway, as the Pbcn structure does. A second band to the same state, begun by the tetragonal structure, has a barrier of 63.3 meV per formula unit. So this route's other values aren't for the lowest way to that state.", "polarisation_uC_per_cm2": {"r²SCAN+rVV10": 53.8, "r²SCAN": 52.0, "PBEsol": 54.5, "LDA": 56.6}, "steepest_slope_as_a_field_there_and_back_MV_per_cm": {"r²SCAN+rVV10": [17.4, 17.3], "r²SCAN": [14.1, 13.9], "PBEsol": [17.0, 16.9], "LDA": [21.6, 21.8]}, "reversed_state's_energy_meV_per_formula_unit": {"r²SCAN+rVV10": 0.9, "r²SCAN": 0.9, "PBEsol": 0.6, "LDA": 0.8}, "antipolar_shift_near_halfway_A": {"r²SCAN+rVV10": 0.39, "r²SCAN": 0.4, "PBEsol": 0.39, "LDA": 0.37}, "r²SCAN+rVV10": {"anions'_mean_travel_against_the_cations_A": 0.574, "effective_charge_of_an_anion_over_that_travel_e": -1.96, "images": {"charge_switched_uC_per_cm2": [0.0, 10.6, 22.5, 33.2, 42.5, 49.5, 53.8, 58.4, 65.2, 74.4, 84.9, 96.8, 107.5], "energy_meV_per_formula_unit": [0.0, 15.3, 55.4, 88.5, 98.9, 93.4, 88.9, 93.5, 99.0, 88.9, 56.3, 16.6, 0.9], "largest_force_left_eV_per_A": 0.04}}, "top": {"r²SCAN+rVV10": {"a_b_c_A": [5.544, 5.016, 5.143], "volume_per_cation_site_A3": 35.76, "by_element": {"Zr": {"coordination": 5.8, "bond_A": 2.098, "bader_charge_e": 2.7}, "Hf": {"coordination": 5.8, "bond_A": 2.083, "bader_charge_e": 2.74}, "O": {"coordination": 2.9, "bond_A": 2.09, "bader_charge_e": -1.36}}, "mean_anion_shifts_from_fluorite_A": {"tetragonal_along_a": 0.491, "polar_along_c": -0.07, "antipolar_along_c": 0.312}}, "gap_eV": {"r²SCAN+rVV10": 5.24, "HSE06": 6.39}}}, "across the cation planes": {"motion": "The threefold oxygens go on through a plane of cations, by the Pbcm structure. That moves charge the opposite way to the other two routes.", "barrier_meV_per_formula_unit": {"r²SCAN+rVV10": 149.3, "r²SCAN": 163.1, "PBEsol": 153.4, "LDA": 149.3, "HSE06": 182.5}, "polarisation_uC_per_cm2": {"r²SCAN+rVV10": 67.5, "r²SCAN": 68.6, "PBEsol": 67.1, "LDA": 66.9}, "steepest_slope_as_a_field_there_and_back_MV_per_cm": {"r²SCAN+rVV10": [15.7, 15.7], "r²SCAN": [16.6, 16.6], "PBEsol": [16.3, 16.2], "LDA": [16.2, 16.2]}, "reversed_state's_energy_meV_per_formula_unit": {"r²SCAN+rVV10": 0.0, "r²SCAN": 0.0, "PBEsol": 0.0, "LDA": 0.0}, "r²SCAN+rVV10": {"anions'_mean_travel_against_the_cations_A": 0.693, "effective_charge_of_an_anion_over_that_travel_e": -2.03, "images": {"charge_switched_uC_per_cm2": [0.0, 8.1, 18.5, 32.7, 49.6, 67.4, 85.3, 102.1, 116.2, 126.8, 134.9], "energy_meV_per_formula_unit": [0.0, 8.7, 36.5, 82.4, 129.5, 149.2, 129.5, 82.7, 36.8, 8.7, 0.0], "largest_force_left_eV_per_A": 0.04}}, "top": {"r²SCAN+rVV10": {"a_b_c_A": [5.281, 4.994, 4.949], "volume_per_cation_site_A3": 32.63, "by_element": {"Zr": {"coordination": 6.1, "bond_A": 2.126, "bader_charge_e": 2.68}, "Hf": {"coordination": 6.1, "bond_A": 2.112, "bader_charge_e": 2.72}, "O": {"coordination": 3.0, "bond_A": 2.105, "bader_charge_e": -1.35}}, "mean_anion_shifts_from_fluorite_A": {"tetragonal_along_a": 0.371, "polar_along_c": 0.619, "antipolar_along_c": 0.619}}, "gap_eV": {"r²SCAN+rVV10": 4.63, "HSE06": 5.62}}}}, "easiest_uniform_route": {"r²SCAN+rVV10": "by the tetragonal structure or with the layers changing roles (within 2 meV)", "note": "r²SCAN+rVV10 counts the second band with the layers changing roles. The other methods have only the first bands."}, "lowest_free_path_found": {"search": "PET-MAD relaxed 14 paths, towards 3 reversed states. The one that was kept, by its r²SCAN+rVV10 top, began as the route across the cation planes, taken by single rows of oxygen. It has 3 high summits in PET-MAD, of which r²SCAN+rVV10 refined 2. No path began from the second, lower band with the layers changing roles, which might have led to a lower one.", "barrier_meV_per_formula_unit": {"r²SCAN+rVV10": 58.7, "r²SCAN": 63.5, "PBEsol": 58.1, "LDA": 58.0}, "PET-MAD": {"deepest_well_on_the_way_under_both_polar_states_meV_per_formula_unit": 14}, "r²SCAN+rVV10": {"barrier_eV_per_cell": 1.88, "barrier_over_the_lowest_uniform_one": 0.94, "rows_of_oxygen_at_the_top": {"under a fifth of the way": 4, "on their way": 4, "over four fifths of the way": 0}}, "top": {"r²SCAN+rVV10": {"a_b_c_A": [5.246, 5.011, 5.051], "volume_per_cation_site_A3": 33.2, "by_element": {"Zr": {"coordination": 6.7, "bond_A": 2.143, "bader_charge_e": 2.69}, "Hf": {"coordination": 6.6, "bond_A": 2.13, "bader_charge_e": 2.73}, "O": {"coordination": 3.4, "bond_A": 2.132, "bader_charge_e": -1.35}}, "mean_anion_shifts_from_fluorite_A": {"tetragonal_along_a": 0.356, "polar_along_c": 0.446, "antipolar_along_c": 0.447}}, "gap_eV": {"r²SCAN+rVV10": 4.62, "HSE06": 5.74}}}, "changes": {"from": "HfO2 with Zr on 50% of the cation sites, stress-free", "the barrier to uniform reversal by the tetragonal structure, in meV per formula unit": {"r²SCAN+rVV10": 0.5, "r²SCAN": 0.5, "PBEsol": 0.4, "LDA": 0.4, "HSE06": 0.1, "methods_agree_on_the_sign": "too close to tell"}, "the barrier to uniform reversal with the layers changing roles, in meV per formula unit": {"r²SCAN+rVV10": 0.0, "r²SCAN": 0.1, "PBEsol": 0.1, "LDA": 0.0, "HSE06": 0.1, "methods_agree_on_the_sign": "too close to tell"}, "the barrier to uniform reversal across the cation planes, in meV per formula unit": {"r²SCAN+rVV10": 1.4, "r²SCAN": 1.6, "PBEsol": 1.1, "LDA": 1.2, "HSE06": 1.0, "methods_agree_on_the_sign": "too close to tell"}, "the barrier on the lowest free path found, in meV per formula unit": {"r²SCAN+rVV10": 1.9, "r²SCAN": 2.1, "PBEsol": 1.8, "LDA": 2.2, "HSE06": 1.5, "methods_agree_on_the_sign": "too close to tell"}, "the polarisation that reverses by the tetragonal structure, in μC/cm²": {"r²SCAN+rVV10": -0.2, "r²SCAN": -0.2, "PBEsol": -0.2, "LDA": -0.2, "methods_agree_on_the_sign": "too close to tell"}, "the polarisation that reverses across the cation planes, in μC/cm²": {"r²SCAN+rVV10": 0.2, "r²SCAN": 0.1, "PBEsol": 0.2, "LDA": 0.2, "methods_agree_on_the_sign": "too close to tell"}}, "r²SCAN+rVV10_structure_at_the_top_by_the_tetragonal_structure": {"cell_A": [[10.433, 0.0, 0.0], [0.0, 10.139, 0.0], [0.0, 0.0, 10.149]], "fractional_positions": {"Zr": "0.0047 0.0015 0.0126; 0.0047 0.0015 0.5126; 0.9953 0.2486 0.2627; 0.9953 0.2486 0.7627; 0.2453 0.0016 0.2627; 0.2453 0.0016 0.7627; 0.2547 0.2487 0.0127; 0.2547 0.2487 0.5127; 0.5047 0.0016 0.0126; 0.5047 0.0016 0.5126; 0.4953 0.2487 0.2627; 0.4953 0.2487 0.7627; 0.7453 0.0015 0.2626; 0.7453 0.0015 0.7626; 0.7547 0.2487 0.0127; 0.7547 0.2487 0.5127", "Hf": "0.0056 0.5030 0.0112; 0.0056 0.5030 0.5112; 0.9944 0.7472 0.2612; 0.9944 0.7472 0.7612; 0.2443 0.5030 0.2612; 0.2443 0.5030 0.7612; 0.2557 0.7472 0.0112; 0.2557 0.7472 0.5112; 0.5057 0.5030 0.0112; 0.5057 0.5030 0.5112; 0.4943 0.7472 0.2612; 0.4943 0.7472 0.7612; 0.7443 0.5030 0.2612; 0.7443 0.5030 0.7612; 0.7556 0.7472 0.0112; 0.7556 0.7472 0.5112", "O": "0.1476 0.1314 0.1407; 0.1024 0.1314 0.3906; 0.1476 0.1314 0.6407; 0.1024 0.1314 0.8906; 0.0917 0.3872 0.1532; 0.1583 0.3872 0.4032; 0.0917 0.3872 0.6532; 0.1583 0.3872 0.9032; 0.1481 0.6324 0.1399; 0.1018 0.6324 0.3899; 0.1481 0.6324 0.6399; 0.1018 0.6324 0.8899; 0.0910 0.8849 0.1550; 0.1590 0.8849 0.4051; 0.0910 0.8849 0.6550; 0.1590 0.8849 0.9051; 0.3976 0.1185 0.1410; 0.3523 0.1185 0.3910; 0.3976 0.1185 0.6410; 0.3523 0.1185 0.8910; 0.3410 0.3650 0.1554; 0.4090 0.3649 0.4054; 0.3410 0.3650 0.6554; 0.4090 0.3649 0.9054; 0.3982 0.6175 0.1402; 0.3518 0.6175 0.3902; 0.3982 0.6175 0.6402; 0.3518 0.6175 0.8902; 0.3416 0.8627 0.1535; 0.4084 0.8626 0.4035; 0.3416 0.8627 0.6535; 0.4084 0.8626 0.9035; 0.6476 0.1314 0.1406; 0.6024 0.1314 0.3906; 0.6476 0.1314 0.6406; 0.6024 0.1314 0.8906; 0.5917 0.3872 0.1532; 0.6583 0.3872 0.4032; 0.5917 0.3872 0.6532; 0.6583 0.3872 0.9032; 0.6481 0.6324 0.1399; 0.6019 0.6324 0.3899; 0.6481 0.6324 0.6399; 0.6019 0.6324 0.8899; 0.5910 0.8849 0.1550; 0.6590 0.8850 0.4051; 0.5910 0.8849 0.6550; 0.6590 0.8850 0.9051; 0.8976 0.1186 0.1408; 0.8523 0.1186 0.3908; 0.8976 0.1186 0.6408; 0.8523 0.1186 0.8908; 0.8410 0.3650 0.1553; 0.9090 0.3650 0.4053; 0.8410 0.3650 0.6553; 0.9090 0.3650 0.9053; 0.8982 0.6176 0.1401; 0.8518 0.6175 0.3902; 0.8982 0.6176 0.6401; 0.8518 0.6175 0.8902; 0.8417 0.8627 0.1534; 0.9083 0.8627 0.4034; 0.8417 0.8627 0.6534; 0.9083 0.8627 0.9034"}}, "run_times": ["tighter r²SCAN+rVV10 relaxations of the phases in our DFT code, 5 runs (96 atoms): 64 to 119 s each on 8 vCPUs (Intel Xeon).", "one route's r²SCAN+rVV10 relaxations and elastic bands in our DFT code, with starts and steps from PET-MAD, 4 runs (96 atoms): 672 to 2,328 s each on 8 vCPUs (Intel Xeon).", "a search for paths with PET-MAD, and its r²SCAN+rVV10 saddles in our DFT code, 2 runs (96 atoms): 835 to 938 s each on 16 vCPUs (AMD EPYC).", "r²SCAN+rVV10 single points in our DFT code, with a search for lower electronic states and Bader charges (96 atoms): 2,243 s on 8 vCPUs (Intel Xeon).", "the phases, bands and saddle relaxed again in r²SCAN, in our DFT code, with steps from PET-MAD (96 atoms): 3,208 s on 8 vCPUs (Intel Xeon).", "tighter r²SCAN relaxations of the phases in our DFT code (96 atoms): 596 s on 8 vCPUs (Intel Xeon).", "r²SCAN single points in our DFT code, with a search for lower electronic states (96 atoms): 3,458 s on 8 vCPUs (Intel Xeon).", "the phases, bands and saddle relaxed again in PBEsol, in our DFT code, with steps from PET-MAD (96 atoms): 1,864 s on 8 vCPUs (Intel Xeon).", "tighter PBEsol relaxations of the phases in our DFT code (96 atoms): 246 s on 8 vCPUs (AMD EPYC).", "PBEsol single points in our DFT code, with a search for lower electronic states (96 atoms): 141 s on 8 vCPUs (AMD EPYC).", "the phases, bands and saddle relaxed again in LDA, in our DFT code, with steps from PET-MAD (96 atoms): 1,909 s on 8 vCPUs (AMD EPYC).", "tighter LDA relaxations of the phases in our DFT code (96 atoms): 147 s on 8 vCPUs (Intel Xeon).", "LDA single points in our DFT code, with a search for lower electronic states (96 atoms): 832 s on 8 vCPUs (Intel Xeon).", "HSE06 single points in our DFT code, with a search for lower electronic states (96 atoms): 6,905 s on 16 vCPUs (Intel Xeon).", "r²SCAN+rVV10 single points in our DFT code, with a search for lower electronic states and Berry phases (96 atoms): 3,051 s on 8 vCPUs (Intel Xeon).", "r²SCAN single points in our DFT code, with a search for lower electronic states and Berry phases (96 atoms): 3,363 s on 8 vCPUs (Intel Xeon).", "PBEsol single points in our DFT code, with a search for lower electronic states and Berry phases (96 atoms): 1,208 s on 8 vCPUs (Intel Xeon).", "LDA single points in our DFT code, with a search for lower electronic states and Berry phases (96 atoms): 1,056 s on 8 vCPUs (Intel Xeon).", "r²SCAN+rVV10 single points in our DFT code, with a search for lower electronic states (96 atoms): 490 s on 8 vCPUs (Intel Xeon).", "HSE06 single points in our DFT code, with a search for lower electronic states (96 atoms): 77 s on one H100."]}